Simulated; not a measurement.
{"formula": "Cr2O3", "space_group": "R-3c", "property": "the optical frequencies, with the atoms that move in each", "method": {"name": "lattice dynamics at Γ, starting from the crystal as relaxed in BLYP", "program": "our DFT code", "run_in": "BLYP", "as_run": ["Our DFT code calculated the vibrations at Γ by perturbation theory in BLYP, for the relaxed crystal, in its magnetic order."], "in_general": "The harmonic frequencies at the zone centre of the primitive cell are calculated in the ground state's own method and magnetic order, for a metal or an insulator. They leave out the longitudinal shift, anharmonicity and the rest of the zone, so they can't show that a crystal is stable. Against 15 or more crystals' measurements, r²SCAN's and HSE06's highest frequency was typically 2 or 3% off, more if soft. Our DFT code gives the force constants, or VASP the forces on displaced atoms, from which our own scripts take them. The scripts impose the crystal's symmetry and the acoustic sum rule, and find the modes."}, "notes": ["Our DFT code calculated the vibrations at Γ by perturbation theory in BLYP, for the relaxed crystal, in its magnetic order."], "values": {"lowest_optical_vibration_at_Γ_in_cm⁻¹": 235, "highest_vibration_at_Γ_without_the_longitudinal_shift_in_cm⁻¹": 599}, "structure": {"cell": {"a": 5.002, "c": 13.911}, "sites": [["Cr", "12c", 0, 0, 0.1538], ["O", "18e", 0.3099, 0, 0.25]], "relaxed_in": "BLYP", "starting_structure": "a measured one from the Crystallography Open Database"}, "notes_on_the_results": {"notes": ["Optical vibrations at Γ in cm⁻¹, each with the element that has the largest share of its kinetic energy: 235 (98% Cr), 249 (94% Cr), 252 (×2, 93% Cr), 278 (×2, 98% Cr), 316 (×2, 62% Cr), 353 (×2, 60% O), 375 (80% O), 380 (99% Cr), 412 (×2, 97% O), 437 (99% O), 462 (×2, 100% O), 466 (×2, 78% O), 468 (88% O), 477 (94% O), 546 (×2, 95% O), 550 (99% O), 562 (×2, 91% O), 599 (100% O). In a polar crystal these are the transverse frequencies.", "Each element's frequency in cm⁻¹, if one of its atoms moved in every primitive cell, all in step, with the other atoms held, as a root mean square over sites and directions: Cr 291 and O 462. The root mean square of all the frequencies at Γ, with the three acoustic ones as zero, is 402 cm⁻¹."]}, "run_times": {"this_calculation": ["Our DFT code, BLYP DFPT Γ-point phonons with their ground state (10 atoms, 196 k-points, spin-polarised): 3.8 min on 16 vCPUs (Intel Xeon)."]}}